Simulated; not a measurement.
{"formula": "C7H4O3Pb", "space_group": "P2_1/c", "property": "effective masses", "method": {"name": "r²SCAN+rVV10 without spin–orbit coupling or phonons, as the bare bands' conductivity masses, averaged over each edge's carriers at 300 K", "program": "The DFT code and BoltzTraP2 26.3.1", "known_error": "We have no test on bands as narrow as its holes', whose masses depend strongly on the functional, and whose real carriers often hop as small polarons, while in our tests the electrons' masses of 12 semiconductors were 8% off HSE06's."}, "notes": ["A carrier's mass is the harmonic mean over directions.", "The distance to the next band is the least at one k-point, among the states within 0.1 eV of the edge.", "Spin–orbit coupling on its heavy atoms can change the masses markedly.", "Coordinates of k are in the reciprocal axes of the conventional cell.", "The remaining notes are on the crystal's structure and ground state.", "The gap in r²SCAN+rVV10 is typically 20 to 30% too narrow, by our tests."], "caution": "Some of these results are doubtful; see the notes after them.", "structure": {"cell": {"a": 5.662, "b": 18.316, "c": 6.898, "beta": 111.57}, "sites": [["Pb", "4e", 0.1577, 0.0484, 0.324], ["H", "4e", 0.0666, 0.7589, 0.5191], ["H", "4e", 0.2477, 0.6671, 0.798], ["H", "4e", 0.3361, 0.6576, 0.3558], ["H", "4e", 0.3895, 0.2537, 0.2087], ["C", "4e", 0.0476, 0.666, 0.6999], ["C", "4e", 0.0545, 0.217, 0.9562], ["C", "4e", 0.1025, 0.1108, 0.762], ["C", "4e", 0.3113, 0.2143, 0.0841], ["C", "4e", 0.3653, 0.1096, 0.8875], ["C", "4e", 0.4576, 0.5562, 0.6475], ["C", "4e", 0.4632, 0.1606, 0.0488], ["O", "4e", -0.0065, 0.0622, 0.6129], ["O", "4e", 0.2551, 0.539, 0.5033], ["O", "4e", 0.4893, 0.0296, 0.6694]], "relaxed_in": "r²SCAN+rVV10", "starting_structure": "a measured one from the Crystallography Open Database"}, "values": {"electron_mass_mₑ": 1.8, "electron_masses_by_direction_mₑ": {"along b": 1.1, "at 6° from the normal to the bc plane": 2.1, "at 6° from c": 3.2}, "electron_mass_within_layers_mₑ": 2.6, "electron_density_of_states_mass_mₑ": 1.9, "effective_density_of_conduction_states_at_300_K_per_cm3": 6.4e+19, "conduction_bottom_at": "Γ", "distance_to_the_next_conduction_band_eV": 0.02, "hole_mass_mₑ": 3.5, "hole_masses_by_direction_mₑ": {"at 18° from c": 2.4, "along b": 3.9, "at 18° from the normal to the bc plane": 5.5}, "hole_mass_within_layers_mₑ": 3.3, "hole_density_of_states_mass_mₑ": 4.7, "effective_density_of_valence_states_at_300_K_per_cm3": 2.5e+20, "valence_top_at": "near k = (0.01, 0, 0.39)", "distance_to_the_next_valence_band_eV": 0.0}, "ground_state": {"method": "r²SCAN+rVV10", "program": "dft", "energy_above_hull_meV_per_atom": 166, "magnetic_order": "none"}, "notes_on_the_results": {"notes": ["A check of the slopes at some points suggests that the interpolation makes the holes about 9% too heavy.", "The remaining notes are on the crystal's structure and ground state.", "Its volume ends 5% smaller than in the measured structure from which it began. The calculation leaves out thermal and zero-point expansion."]}, "run_times": {"this_property": ["r²SCAN+rVV10 single point with band energies, 7 runs (60 atoms, 16 k-points): from 9 s (bands at 1 k-point) to 70 s (bands at 320 k-points) on 16 vCPUs (AMD EPYC), summing to 5.6 min.", "BoltzTraP2, band interpolation and Boltzmann transport (60 atoms, 8 bands, 706 irreducible k-points): 17 s on 4 vCPUs (AMD EPYC).", "Together these used 90 vCPU-minutes."]}}